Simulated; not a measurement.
{"material": "amorphous Ba₀.₆Hf₀.₄O₁.₄ on GaN", "family": "amorphous insulators on GaN and silicon carbide", "design": {"channel": "GaN", "host": "Ba", "guest": "Hf", "share": 0.4, "nitrogen": 0}, "what": "one periodic stack of amorphous Ba₀.₆Hf₀.₄O₁.₄ and GaN(0001), with two interfaces", "formula": "Ba24Ga120Hf16H18N120O65", "method": "Quenched from the melt with the learned potential PET-MAD, and partly relaxed in r²SCAN with the channel's inner planes held. The barriers use this stack's line-up, HSE06 edges for the channel, and dielectric-dependent PBE0 edges for the vibrating glass. The channel is two mirrored halves, whose backs are capped with hydrogen and face each other across a gap.", "check_against_measurements": {"summary": "Barriers for holes were compared with 18 photoemission values from three groups, mostly of simple oxides on GaN. A change of insulator within one group's values was 0.63 eV off, against 1.03 eV for predicting no change, but among the metal oxides alone it was hardly better than predicting no change. Barriers for electrons failed the same check (1.6 eV off, no better than no change), and oxynitrides, the interface's own dipole and the other properties are unchecked.", "properties": {"barrier for holes": {"bar": "missed, with an error in a change of 0.63 eV, where 0.5 was allowed and predicting no change gives 1.03", "least_change_taken_as_resolved": "0.65 eV"}}, "failed": {"barrier for electrons": "an error in a change of 1.63 eV, against a bar of 0.50 and 1.60 for predicting no change"}}, "known_limit": "Against 12 measured cases on GaN and SiC, ten of this method's conduction edges were within about 0.8 eV, as often high as low. MgO's was about 3 eV too low, and that of an oxide of Al and Ti 1.5 eV too high. So a change in the barrier for electrons between insulators was no better than predicting none.", "caveats": ["By our own rule, a cell is partly crystallised if its cations' strongest Bragg peak is over half a perfect crystal's. Glassy ones have 0.15 to 0.4 of it, and some lie between.", "The hybrid's gaps of these glasses can miss those of real films by about 2 eV either way. Silica's is 9.9 eV against a measured 8.9 (Afanas'ev and Stesmans, 2000), and MgO's barriers on GaN are 2.3 eV for holes and 0.1 for electrons, against a measured 1.2 and 2.8 (Supardan and colleagues, 2019)."], "quench_ps": 13.8, "partly_crystallised": false, "strongest_bragg_peak_of_the_cations": 0.309, "barriers_ev": {"electrons": 1.453, "holes": 0.628}, "r2scan_gap_at_one_k_point_ev": 1.893, "largest_force_left_ev_angstrom": 0.126, "structure_from_learned_potential": {"lattice_angstrom": [[9.567, 5.524, 0.0], [-9.567, 5.524, 0.0], [0.0, 0.0, 49.649]], "sites_fractional": [["Ga", 0.0008, 0.5032, 0.5654], ["Ga", 0.1669, 0.8382, 0.563], ["Ga", 0.9977, 0.9962, 0.5672], ["Ga", 0.169, 0.3383, 0.5701], ["Ga", 0.3331, 0.6709, 0.5666], ["Ga", 0.3319, 0.1709, 0.5539], ["Ga", 0.5037, 0.5023, 0.5665], ["Ga", 0.6683, 0.8313, 0.5668], ["Ga", 0.5005, 0.0015, 0.5641], ["Ga", 0.6662, 0.3311, 0.5661], ["Ga", 0.8328, 0.6643, 0.5663], ["Ga", 0.8348, 0.1676, 0.5635], ["N", 0.1674, 0.6694, 0.5517], ["N", 0.3361, 0.0041, 0.5505], ["N", 0.1622, 0.1684, 0.5531], ["N", 0.3348, 0.5024, 0.554], ["N", 0.5017, 0.834, 0.5528], ["N", 0.502, 0.3365, 0.5511], ["N", 0.6681, 0.6679, 0.5526], ["N", 0.8339, 0.9986, 0.5525], ["N", 0.6671, 0.1676, 0.5514], ["N", 0.832, 0.4979, 0.5525], ["N", 0.9974, 0.8318, 0.5518], ["N", 0.0038, 0.3365, 0.5533], ["Ga", 0.167, 0.6661, 0.5128], ["Ga", 0.3339, 0.9977, 0.5111], ["Ga", 0.1613, 0.167, 0.5125], ["Ga", 0.3333, 0.5002, 0.5143], ["Ga", 0.5004, 0.8324, 0.5134], ["Ga", 0.5042, 0.3376, 0.5117], ["Ga", 0.6673, 0.6674, 0.5134], ["Ga", 0.8326, 0.9988, 0.5133], ["Ga", 0.6668, 0.1673, 0.5127], ["Ga", 0.8337, 0.5003, 0.5133], ["Ga", 0.9986, 0.8327, 0.513], ["Ga", 0.0012, 0.3345, 0.5136], ["N", 0.0, 0.5, 0.4999], ["N", 0.1667, 0.8333, 0.4999], ["N", 0.0, 0.0, 0.4999], ["N", 0.1667, 0.3333, 0.4999], ["N", 0.3333, 0.6667, 0.4999], ["N", 0.3333, 0.1667, 0.4999], ["N", 0.5, 0.5, 0.4999], ["N", 0.6667, 0.8333, 0.4999], ["N", 0.5, 0.0, 0.4999], ["N", 0.6667, 0.3333, 0.4999], ["N", 0.8333, 0.6667, 0.4999], ["N", 0.8333, 0.1667, 0.4999], ["Ga", 0.0, 0.5, 0.4605], ["Ga", 0.1667, 0.8333, 0.4605], ["Ga", 0.0, 0.0, 0.4605], ["Ga", 0.1667, 0.3333, 0.4605], ["Ga", 0.3333, 0.6667, 0.4605], ["Ga", 0.3333, 0.1667, 0.4605], ["Ga", 0.5, 0.5, 0.4605], ["Ga", 0.6667, 0.8333, 0.4605], ["Ga", 0.5, 0.0, 0.4605], ["Ga", 0.6667, 0.3333, 0.4605], ["Ga", 0.8333, 0.6667, 0.4605], ["Ga", 0.8333, 0.1667, 0.4605], ["N", 0.1667, 0.6667, 0.4476], ["N", 0.3333, 1.0, 0.4476], ["N", 0.1667, 0.1667, 0.4476], ["N", 0.3333, 0.5, 0.4476], ["N", 0.5, 0.8333, 0.4476], ["N", 0.5, 0.3333, 0.4476], ["N", 0.6667, 0.6667, 0.4476], ["N", 0.8333, 1.0, 0.4476], ["N", 0.6667, 0.1667, 0.4476], ["N", 0.8333, 0.5, 0.4476], ["N", 0.0, 0.8333, 0.4476], ["N", 1.0, 0.3333, 0.4476], ["Ga", 0.1667, 0.6667, 0.4082], ["Ga", 0.3333, 1.0, 0.4082], ["Ga", 0.1667, 0.1667, 0.4082], ["Ga", 0.3333, 0.5, 0.4082], ["Ga", 0.5, 0.8333, 0.4082], ["Ga", 0.5, 0.3333, 0.4082], ["Ga", 0.6667, 0.6667, 0.4082], ["Ga", 0.8333, 1.0, 0.4082], ["Ga", 0.6667, 0.1667, 0.4082], ["Ga", 0.8333, 0.5, 0.4082], ["Ga", 0.0, 0.8333, 0.4082], ["Ga", 1.0, 0.3333, 0.4082], ["N", 0.0, 0.5, 0.3953], ["N", 0.1667, 0.8333, 0.3953], ["N", 0.0, 0.0, 0.3953], ["N", 0.1667, 0.3333, 0.3953], ["N", 0.3333, 0.6667, 0.3953], ["N", 0.3333, 0.1667, 0.3953], ["N", 0.5, 0.5, 0.3953], ["N", 0.6667, 0.8333, 0.3953], ["N", 0.5, 0.0, 0.3953], ["N", 0.6667, 0.3333, 0.3953], ["N", 0.8333, 0.6667, 0.3953], ["N", 0.8333, 0.1667, 0.3953], ["Ga", 0.0, 0.5, 0.3559], ["Ga", 0.1667, 0.8333, 0.3559], ["Ga", 0.0, 0.0, 0.3559], ["Ga", 0.1667, 0.3333, 0.3559], ["Ga", 0.3333, 0.6667, 0.3559], ["Ga", 0.3333, 0.1667, 0.3559], ["Ga", 0.5, 0.5, 0.3559], ["Ga", 0.6667, 0.8333, 0.3559], ["Ga", 0.5, 0.0, 0.3559], ["Ga", 0.6667, 0.3333, 0.3559], ["Ga", 0.8333, 0.6667, 0.3559], ["Ga", 0.8333, 0.1667, 0.3559], ["N", 0.1667, 0.6667, 0.343], ["N", 0.3333, 1.0, 0.343], ["N", 0.1667, 0.1667, 0.343], ["N", 0.3333, 0.5, 0.343], ["N", 0.5, 0.8333, 0.343], ["N", 0.5, 0.3333, 0.343], ["N", 0.6667, 0.6667, 0.343], ["N", 0.8333, 1.0, 0.343], ["N", 0.6667, 0.1667, 0.343], ["N", 0.8333, 0.5, 0.343], ["N", 0.0, 0.8333, 0.343], ["N", 1.0, 0.3333, 0.343], ["H", 0.3333, 1.0, 0.3224], ["H", 0.1667, 0.1667, 0.3224], ["H", 0.3333, 0.5, 0.3224], ["H", 0.5, 0.8333, 0.3224], ["H", 0.6667, 0.6667, 0.3224], ["H", 0.6667, 0.1667, 0.3224], ["H", 0.8333, 0.5, 0.3224], ["H", 0.0, 0.8333, 0.3224], ["H", 1.0, 0.3333, 0.3224], ["Ga", 0.994, 0.4997, 0.9975], ["Ga", 0.1627, 0.8363, 0.9986], ["Ga", 0.9966, 0.9974, 0.0105], ["Ga", 0.156, 0.3298, 0.9993], ["Ga", 0.3318, 0.6674, 0.0074], ["Ga", 0.3312, 0.1642, 0.9969], ["Ga", 0.501, 0.499, 0.9972], ["Ga", 0.6602, 0.8265, 0.001], ["Ga", 0.4967, 0.0007, 0.9999], ["Ga", 0.6727, 0.3331, 0.9985], ["Ga", 0.8287, 0.6718, 0.001], ["Ga", 0.825, 0.1595, 0.9976], ["N", 0.163, 0.667, 0.0121], ["N", 0.3289, 0.9987, 0.0124], ["N", 0.1653, 0.1673, 0.0132], ["N", 0.3304, 0.4969, 0.0116], ["N", 0.4977, 0.834, 0.0143], ["N", 0.4994, 0.3317, 0.0109], ["N", 0.6597, 0.6618, 0.014], ["N", 0.8273, 0.9954, 0.0137], ["N", 0.6645, 0.1632, 0.0131], ["N", 0.8343, 0.5065, 0.0126], ["N", 0.9986, 0.8314, 0.015], ["N", 0.9893, 0.3314, 0.0118], ["Ga", 0.1637, 0.6664, 0.0525], ["Ga", 0.333, 0.0003, 0.0516], ["Ga", 0.1704, 0.1697, 0.053], ["Ga", 0.334, 0.4979, 0.0524], ["Ga", 0.5012, 0.8355, 0.0534], ["Ga", 0.5008, 0.3331, 0.0508], ["Ga", 0.6655, 0.6653, 0.0525], ["Ga", 0.8299, 0.0003, 0.0534], ["Ga", 0.6667, 0.1669, 0.0519], ["Ga", 0.8332, 0.5, 0.0517], ["Ga", 0.9999, 0.8303, 0.054], ["Ga", 0.9975, 0.3331, 0.0513], ["N", 0.0, 0.5, 0.0652], ["N", 0.1667, 0.8333, 0.0652], ["N", 0.0, 0.0, 0.0652], ["N", 0.1667, 0.3333, 0.0652], ["N", 0.3333, 0.6667, 0.0652], ["N", 0.3333, 0.1667, 0.0652], ["N", 0.5, 0.5, 0.0652], ["N", 0.6667, 0.8333, 0.0652], ["N", 0.5, 0.0, 0.0652], ["N", 0.6667, 0.3333, 0.0652], ["N", 0.8333, 0.6667, 0.0652], ["N", 0.8333, 0.1667, 0.0652], ["Ga", 0.0, 0.5, 0.1046], ["Ga", 0.1667, 0.8333, 0.1046], ["Ga", 0.0, 0.0, 0.1046], ["Ga", 0.1667, 0.3333, 0.1046], ["Ga", 0.3333, 0.6667, 0.1046], ["Ga", 0.3333, 0.1667, 0.1046], ["Ga", 0.5, 0.5, 0.1046], ["Ga", 0.6667, 0.8333, 0.1046], ["Ga", 0.5, 0.0, 0.1046], ["Ga", 0.6667, 0.3333, 0.1046], ["Ga", 0.8333, 0.6667, 0.1046], ["Ga", 0.8333, 0.1667, 0.1046], ["N", 0.1667, 0.6667, 0.1175], ["N", 0.3333, 1.0, 0.1175], ["N", 0.1667, 0.1667, 0.1175], ["N", 0.3333, 0.5, 0.1175], ["N", 0.5, 0.8333, 0.1175], ["N", 0.5, 0.3333, 0.1175], ["N", 0.6667, 0.6667, 0.1175], ["N", 0.8333, 1.0, 0.1175], ["N", 0.6667, 0.1667, 0.1175], ["N", 0.8333, 0.5, 0.1175], ["N", 0.0, 0.8333, 0.1175], ["N", 1.0, 0.3333, 0.1175], ["Ga", 0.1667, 0.6667, 0.1569], ["Ga", 0.3333, 1.0, 0.1569], ["Ga", 0.1667, 0.1667, 0.1569], ["Ga", 0.3333, 0.5, 0.1569], ["Ga", 0.5, 0.8333, 0.1569], ["Ga", 0.5, 0.3333, 0.1569], ["Ga", 0.6667, 0.6667, 0.1569], ["Ga", 0.8333, 1.0, 0.1569], ["Ga", 0.6667, 0.1667, 0.1569], ["Ga", 0.8333, 0.5, 0.1569], ["Ga", 0.0, 0.8333, 0.1569], ["Ga", 1.0, 0.3333, 0.1569], ["N", 0.0, 0.5, 0.1698], ["N", 0.1667, 0.8333, 0.1698], ["N", 0.0, 0.0, 0.1698], ["N", 0.1667, 0.3333, 0.1698], ["N", 0.3333, 0.6667, 0.1698], ["N", 0.3333, 0.1667, 0.1698], ["N", 0.5, 0.5, 0.1698], ["N", 0.6667, 0.8333, 0.1698], ["N", 0.5, 0.0, 0.1698], ["N", 0.6667, 0.3333, 0.1698], ["N", 0.8333, 0.6667, 0.1698], ["N", 0.8333, 0.1667, 0.1698], ["Ga", 0.0, 0.5, 0.2092], ["Ga", 0.1667, 0.8333, 0.2092], ["Ga", 0.0, 0.0, 0.2092], ["Ga", 0.1667, 0.3333, 0.2092], ["Ga", 0.3333, 0.6667, 0.2092], ["Ga", 0.3333, 0.1667, 0.2092], ["Ga", 0.5, 0.5, 0.2092], ["Ga", 0.6667, 0.8333, 0.2092], ["Ga", 0.5, 0.0, 0.2092], ["Ga", 0.6667, 0.3333, 0.2092], ["Ga", 0.8333, 0.6667, 0.2092], ["Ga", 0.8333, 0.1667, 0.2092], ["N", 0.1667, 0.6667, 0.2221], ["N", 0.3333, 1.0, 0.2221], ["N", 0.1667, 0.1667, 0.2221], ["N", 0.3333, 0.5, 0.2221], ["N", 0.5, 0.8333, 0.2221], ["N", 0.5, 0.3333, 0.2221], ["N", 0.6667, 0.6667, 0.2221], ["N", 0.8333, 1.0, 0.2221], ["N", 0.6667, 0.1667, 0.2221], ["N", 0.8333, 0.5, 0.2221], ["N", 0.0, 0.8333, 0.2221], ["N", 1.0, 0.3333, 0.2221], ["H", 0.3333, 1.0, 0.2427], ["H", 0.1667, 0.1667, 0.2427], ["H", 0.3333, 0.5, 0.2427], ["H", 0.5, 0.8333, 0.2427], ["H", 0.6667, 0.6667, 0.2427], ["H", 0.6667, 0.1667, 0.2427], ["H", 0.8333, 0.5, 0.2427], ["H", 0.0, 0.8333, 0.2427], ["H", 1.0, 0.3333, 0.2427], ["O", 0.6958, 0.0548, 0.6557], ["O", 0.9517, 0.5897, 0.7977], ["Ba", 0.4891, 0.953, 0.7472], ["Ba", 0.3682, 0.1339, 0.6177], ["O", 0.8124, 0.0891, 0.7758], ["Ba", 0.8044, 0.2709, 0.8115], ["O", 0.1278, 0.3119, 0.9638], ["O", 0.0932, 0.9072, 0.8075], ["O", 0.5729, 0.2007, 0.8455], ["O", 0.5021, 0.6619, 0.8503], ["O", 0.082, 0.0499, 0.8579], ["Hf", 0.2919, 0.8165, 0.6812], ["O", 0.2649, 0.7715, 0.7725], ["O", 0.8173, 0.1548, 0.6005], ["Hf", 0.6571, 0.0012, 0.618], ["O", 0.8085, 0.1001, 0.9622], ["O", 0.9953, 0.9733, 0.6032], ["O", 0.7924, 0.4221, 0.6517], ["O", 0.5, 0.3448, 0.6509], ["O", 0.4642, 0.1219, 0.7841], ["Hf", 0.79, 0.8992, 0.7642], ["Ba", 0.8892, 0.3105, 0.9293], ["O", 0.35, 0.175, 0.8939], ["Ba", 0.134, 0.892, 0.7541], ["Ba", 0.0629, 0.1513, 0.8096], ["O", 0.0731, 0.4164, 0.8266], ["O", 0.3358, 0.5749, 0.8017], ["O", 0.8631, 0.7541, 0.7659], ["Ba", 0.0043, 0.5878, 0.8657], ["O", 0.0903, 0.4511, 0.7659], ["Ba", 0.3137, 0.9418, 0.9247], ["O", 0.1153, 0.2497, 0.9071], ["O", 0.8236, 0.6514, 0.6032], ["O", 0.4987, 0.9143, 0.8677], ["O", 0.047, 0.7712, 0.6455], ["Ba", 0.712, 0.8662, 0.685], ["Ba", 0.9425, 0.2501, 0.735], ["O", 0.4495, 0.8319, 0.7015], ["O", 0.2118, 0.1811, 0.7682], ["Hf", 0.2719, 0.5255, 0.8399], ["Hf", 0.6693, 0.6816, 0.9361], ["O", 0.7381, 0.6624, 0.6531], ["Ba", 0.3726, 0.5386, 0.755], ["Ba", 0.5992, 0.2147, 0.6809], ["O", 0.4975, 0.9843, 0.9638], ["O", 0.8719, 0.973, 0.7281], ["Ba", 0.9585, 0.3228, 0.635], ["Hf", 0.4572, 0.7331, 0.8853], ["Ba", 0.2811, 0.5, 0.9331], ["Hf", 0.6309, 0.9546, 0.9403], ["Hf", 0.9065, 0.7523, 0.8074], ["Hf", 0.9634, 0.667, 0.9423], ["Ba", 0.8992, 0.6061, 0.6843], ["Ba", 0.1595, 0.036, 0.6849], ["Ba", 0.5857, 0.4724, 0.8625], ["O", 0.0137, 0.5357, 0.9605], ["Hf", 0.3992, 0.2175, 0.7595], ["O", 0.0747, 0.7315, 0.91], ["Ba", 0.5486, 0.8395, 0.8148], ["O", 0.5005, 0.0087, 0.6014], ["O", 0.9384, 0.9525, 0.6613], ["O", 0.1736, 0.3412, 0.6067], ["O", 0.6676, 0.8386, 0.6048], ["O", 0.514, 0.5148, 0.96], ["O", 0.1226, 0.8332, 0.9628], ["O", 0.5232, 0.4196, 0.756], ["O", 0.7474, 0.8755, 0.9181], ["O", 0.5269, 0.6012, 0.9048], ["O", 0.0141, 0.5275, 0.6026], ["Ba", 0.8286, 0.895, 0.8661], ["O", 0.7762, 0.09, 0.8464], ["O", 0.4467, 0.795, 0.923], ["O", 0.8132, 0.8744, 0.8071], ["O", 0.3113, 0.1521, 0.9609], ["O", 0.2128, 0.6509, 0.6563], ["O", 0.6254, 0.7978, 0.9653], ["O", 0.8374, 0.724, 0.9652], ["O", 0.3759, 0.1129, 0.7263], ["O", 0.7195, 0.3364, 0.9638], ["Hf", 0.2115, 0.2122, 0.8781], ["O", 0.3477, 0.9941, 0.6631], ["Ba", 0.7745, 0.4904, 0.7546], ["Hf", 0.6693, 0.473, 0.6282], ["O", 0.3183, 0.6849, 0.6035], ["O", 0.2328, 0.6981, 0.8315], ["O", 0.828, 0.6695, 0.8438], ["O", 0.5891, 0.7902, 0.7611], ["Ba", 0.5344, 0.3133, 0.9337], ["Ba", 0.3273, 0.9896, 0.8325], ["Ba", 0.0522, 0.0759, 0.945], ["O", 0.6463, 0.0968, 0.9125], ["O", 0.5217, 0.4904, 0.6026], ["O", 0.2988, 0.3579, 0.8495], ["O", 0.262, 0.5865, 0.8803], ["Ba", 0.3747, 0.5279, 0.6333], ["O", 0.792, 0.3474, 0.7192], ["Hf", 0.9087, 0.8208, 0.6302], ["O", 0.1449, 0.8056, 0.7052], ["Hf", 0.1449, 0.6008, 0.7939], ["Hf", 0.6659, 0.1387, 0.8711], ["Hf", 0.156, 0.7008, 0.6198], ["O", 0.1945, 0.8669, 0.5991], ["O", 0.6396, 0.3179, 0.6022], ["O", 0.7738, 0.5886, 0.9207], ["O", 0.8111, 0.3373, 0.8803]]}, "structure_after_r2scan": {"lattice_angstrom": [[9.567, 5.524, 0.0], [-9.567, 5.524, 0.0], [0.0, 0.0, 49.649]], "sites_fractional": [["Ga", 0.001, 0.5027, 0.5654], ["Ga", 0.1665, 0.8359, 0.5633], ["Ga", 0.9972, 0.9944, 0.5671], ["Ga", 0.1688, 0.3374, 0.57], ["Ga", 0.3333, 0.6698, 0.5665], ["Ga", 0.3327, 0.1704, 0.5547], ["Ga", 0.5043, 0.5014, 0.5663], ["Ga", 0.6678, 0.8304, 0.5665], ["Ga", 0.5006, 0.0007, 0.5641], ["Ga", 0.6667, 0.3302, 0.5662], ["Ga", 0.8326, 0.6632, 0.5662], ["Ga", 0.8342, 0.166, 0.5635], ["N", 0.1676, 0.6682, 0.5517], ["N", 0.3356, 0.0029, 0.5508], ["N", 0.1625, 0.1673, 0.5532], ["N", 0.3351, 0.5014, 0.5539], ["N", 0.5016, 0.8335, 0.5526], ["N", 0.5027, 0.3356, 0.5512], ["N", 0.6686, 0.6673, 0.5524], ["N", 0.834, 0.9977, 0.5524], ["N", 0.6671, 0.1666, 0.5514], ["N", 0.8322, 0.4971, 0.5525], ["N", 0.9978, 0.8307, 0.5518], ["N", 0.0031, 0.3354, 0.5534], ["Ga", 0.1669, 0.666, 0.5129], ["Ga", 0.3339, 0.9978, 0.5114], ["Ga", 0.1616, 0.167, 0.5128], ["Ga", 0.3333, 0.5002, 0.5143], ["Ga", 0.5004, 0.8323, 0.5134], ["Ga", 0.504, 0.3373, 0.5119], ["Ga", 0.6674, 0.6675, 0.5134], ["Ga", 0.8327, 0.9987, 0.5134], ["Ga", 0.6669, 0.1672, 0.5128], ["Ga", 0.8337, 0.5002, 0.5134], ["Ga", 0.9986, 0.8325, 0.5131], ["Ga", 0.0011, 0.3344, 0.5138], ["N", 0.0, 0.5, 0.4999], ["N", 0.1667, 0.8333, 0.4999], ["N", 0.0, 0.0, 0.4999], ["N", 0.1667, 0.3333, 0.4999], ["N", 0.3333, 0.6667, 0.4999], ["N", 0.3333, 0.1667, 0.4999], ["N", 0.5, 0.5, 0.4999], ["N", 0.6667, 0.8333, 0.4999], ["N", 0.5, 0.0, 0.4999], ["N", 0.6667, 0.3333, 0.4999], ["N", 0.8333, 0.6667, 0.4999], ["N", 0.8333, 0.1667, 0.4999], ["Ga", 0.0, 0.5, 0.4605], ["Ga", 0.1667, 0.8333, 0.4605], ["Ga", 0.0, 0.0, 0.4605], ["Ga", 0.1667, 0.3333, 0.4605], ["Ga", 0.3333, 0.6667, 0.4605], ["Ga", 0.3333, 0.1667, 0.4605], ["Ga", 0.5, 0.5, 0.4605], ["Ga", 0.6667, 0.8333, 0.4605], ["Ga", 0.5, 0.0, 0.4605], ["Ga", 0.6667, 0.3333, 0.4605], ["Ga", 0.8333, 0.6667, 0.4605], ["Ga", 0.8333, 0.1667, 0.4605], ["N", 0.1667, 0.6667, 0.4476], ["N", 0.3333, 1.0, 0.4476], ["N", 0.1667, 0.1667, 0.4476], ["N", 0.3333, 0.5, 0.4476], ["N", 0.5, 0.8333, 0.4476], ["N", 0.5, 0.3333, 0.4476], ["N", 0.6667, 0.6667, 0.4476], ["N", 0.8333, 1.0, 0.4476], ["N", 0.6667, 0.1667, 0.4476], ["N", 0.8333, 0.5, 0.4476], ["N", 0.0, 0.8333, 0.4476], ["N", 1.0, 0.3333, 0.4476], ["Ga", 0.1667, 0.6667, 0.4082], ["Ga", 0.3333, 1.0, 0.4082], ["Ga", 0.1667, 0.1667, 0.4082], ["Ga", 0.3333, 0.5, 0.4082], ["Ga", 0.5, 0.8333, 0.4082], ["Ga", 0.5, 0.3333, 0.4082], ["Ga", 0.6667, 0.6667, 0.4082], ["Ga", 0.8333, 1.0, 0.4082], ["Ga", 0.6667, 0.1667, 0.4082], ["Ga", 0.8333, 0.5, 0.4082], ["Ga", 0.0, 0.8333, 0.4082], ["Ga", 1.0, 0.3333, 0.4082], ["N", 0.0, 0.5, 0.3953], ["N", 0.1667, 0.8333, 0.3953], ["N", 0.0, 0.0, 0.3953], ["N", 0.1667, 0.3333, 0.3953], ["N", 0.3333, 0.6667, 0.3953], ["N", 0.3333, 0.1667, 0.3953], ["N", 0.5, 0.5, 0.3953], ["N", 0.6667, 0.8333, 0.3953], ["N", 0.5, 0.0, 0.3953], ["N", 0.6667, 0.3333, 0.3953], ["N", 0.8333, 0.6667, 0.3953], ["N", 0.8333, 0.1667, 0.3953], ["Ga", 0.0, 0.5, 0.3559], ["Ga", 0.1667, 0.8333, 0.3559], ["Ga", 0.0, 0.0, 0.3559], ["Ga", 0.1667, 0.3333, 0.3559], ["Ga", 0.3333, 0.6667, 0.3559], ["Ga", 0.3333, 0.1667, 0.3559], ["Ga", 0.5, 0.5, 0.3559], ["Ga", 0.6667, 0.8333, 0.3559], ["Ga", 0.5, 0.0, 0.3559], ["Ga", 0.6667, 0.3333, 0.3559], ["Ga", 0.8333, 0.6667, 0.3559], ["Ga", 0.8333, 0.1667, 0.3559], ["N", 0.1667, 0.6667, 0.343], ["N", 0.3333, 1.0, 0.343], ["N", 0.1667, 0.1667, 0.343], ["N", 0.3333, 0.5, 0.343], ["N", 0.5, 0.8333, 0.343], ["N", 0.5, 0.3333, 0.343], ["N", 0.6667, 0.6667, 0.343], ["N", 0.8333, 1.0, 0.343], ["N", 0.6667, 0.1667, 0.343], ["N", 0.8333, 0.5, 0.343], ["N", 0.0, 0.8333, 0.343], ["N", 1.0, 0.3333, 0.343], ["H", 0.3333, 1.0, 0.3224], ["H", 0.1667, 0.1667, 0.3224], ["H", 0.3333, 0.5, 0.3224], ["H", 0.5, 0.8333, 0.3224], ["H", 0.6667, 0.6667, 0.3224], ["H", 0.6667, 0.1667, 0.3224], ["H", 0.8333, 0.5, 0.3224], ["H", 0.0, 0.8333, 0.3224], ["H", 1.0, 0.3333, 0.3224], ["Ga", 0.9973, 0.5019, 0.998], ["Ga", 0.167, 0.8391, 0.9982], ["Ga", 0.9988, 0.9984, 0.0097], ["Ga", 0.1583, 0.332, 0.9985], ["Ga", 0.3344, 0.6685, 0.0069], ["Ga", 0.3351, 0.1662, 0.9972], ["Ga", 0.505, 0.5009, 0.9979], ["Ga", 0.6656, 0.8283, 0.0007], ["Ga", 0.5003, 0.0022, 0.9994], ["Ga", 0.6754, 0.3344, 0.9985], ["Ga", 0.8323, 0.6721, 0.0008], ["Ga", 0.8285, 0.161, 0.9974], ["N", 0.1666, 0.6698, 0.0121], ["N", 0.3329, 0.0003, 0.0123], ["N", 0.1677, 0.169, 0.0128], ["N", 0.3328, 0.498, 0.0116], ["N", 0.5017, 0.8349, 0.0136], ["N", 0.5026, 0.3331, 0.0113], ["N", 0.6644, 0.6643, 0.014], ["N", 0.8305, 0.9975, 0.0138], ["N", 0.6676, 0.1644, 0.013], ["N", 0.8366, 0.507, 0.0128], ["N", 0.0023, 0.8333, 0.0147], ["N", 0.9923, 0.333, 0.0119], ["Ga", 0.1642, 0.6668, 0.0523], ["Ga", 0.3334, 0.0004, 0.0514], ["Ga", 0.1703, 0.1698, 0.0526], ["Ga", 0.334, 0.4979, 0.0522], ["Ga", 0.5017, 0.8358, 0.053], ["Ga", 0.5012, 0.3332, 0.0509], ["Ga", 0.6661, 0.6657, 0.0525], ["Ga", 0.8305, 0.0005, 0.0532], ["Ga", 0.6671, 0.1669, 0.0517], ["Ga", 0.8333, 0.5002, 0.0517], ["Ga", 0.0002, 0.8306, 0.0536], ["Ga", 0.9978, 0.3331, 0.0512], ["N", 0.0, 0.5, 0.0652], ["N", 0.1667, 0.8333, 0.0652], ["N", 0.0, 0.0, 0.0652], ["N", 0.1667, 0.3333, 0.0652], ["N", 0.3333, 0.6667, 0.0652], ["N", 0.3333, 0.1667, 0.0652], ["N", 0.5, 0.5, 0.0652], ["N", 0.6667, 0.8333, 0.0652], ["N", 0.5, 0.0, 0.0652], ["N", 0.6667, 0.3333, 0.0652], ["N", 0.8333, 0.6667, 0.0652], ["N", 0.8333, 0.1667, 0.0652], ["Ga", 0.0, 0.5, 0.1046], ["Ga", 0.1667, 0.8333, 0.1046], ["Ga", 0.0, 0.0, 0.1046], ["Ga", 0.1667, 0.3333, 0.1046], ["Ga", 0.3333, 0.6667, 0.1046], ["Ga", 0.3333, 0.1667, 0.1046], ["Ga", 0.5, 0.5, 0.1046], ["Ga", 0.6667, 0.8333, 0.1046], ["Ga", 0.5, 0.0, 0.1046], ["Ga", 0.6667, 0.3333, 0.1046], ["Ga", 0.8333, 0.6667, 0.1046], ["Ga", 0.8333, 0.1667, 0.1046], ["N", 0.1667, 0.6667, 0.1175], ["N", 0.3333, 1.0, 0.1175], ["N", 0.1667, 0.1667, 0.1175], ["N", 0.3333, 0.5, 0.1175], ["N", 0.5, 0.8333, 0.1175], ["N", 0.5, 0.3333, 0.1175], ["N", 0.6667, 0.6667, 0.1175], ["N", 0.8333, 1.0, 0.1175], ["N", 0.6667, 0.1667, 0.1175], ["N", 0.8333, 0.5, 0.1175], ["N", 0.0, 0.8333, 0.1175], ["N", 1.0, 0.3333, 0.1175], ["Ga", 0.1667, 0.6667, 0.1569], ["Ga", 0.3333, 1.0, 0.1569], ["Ga", 0.1667, 0.1667, 0.1569], ["Ga", 0.3333, 0.5, 0.1569], ["Ga", 0.5, 0.8333, 0.1569], ["Ga", 0.5, 0.3333, 0.1569], ["Ga", 0.6667, 0.6667, 0.1569], ["Ga", 0.8333, 1.0, 0.1569], ["Ga", 0.6667, 0.1667, 0.1569], ["Ga", 0.8333, 0.5, 0.1569], ["Ga", 0.0, 0.8333, 0.1569], ["Ga", 1.0, 0.3333, 0.1569], ["N", 0.0, 0.5, 0.1698], ["N", 0.1667, 0.8333, 0.1698], ["N", 0.0, 0.0, 0.1698], ["N", 0.1667, 0.3333, 0.1698], ["N", 0.3333, 0.6667, 0.1698], ["N", 0.3333, 0.1667, 0.1698], ["N", 0.5, 0.5, 0.1698], ["N", 0.6667, 0.8333, 0.1698], ["N", 0.5, 0.0, 0.1698], ["N", 0.6667, 0.3333, 0.1698], ["N", 0.8333, 0.6667, 0.1698], ["N", 0.8333, 0.1667, 0.1698], ["Ga", 0.0, 0.5, 0.2092], ["Ga", 0.1667, 0.8333, 0.2092], ["Ga", 0.0, 0.0, 0.2092], ["Ga", 0.1667, 0.3333, 0.2092], ["Ga", 0.3333, 0.6667, 0.2092], ["Ga", 0.3333, 0.1667, 0.2092], ["Ga", 0.5, 0.5, 0.2092], ["Ga", 0.6667, 0.8333, 0.2092], ["Ga", 0.5, 0.0, 0.2092], ["Ga", 0.6667, 0.3333, 0.2092], ["Ga", 0.8333, 0.6667, 0.2092], ["Ga", 0.8333, 0.1667, 0.2092], ["N", 0.1667, 0.6667, 0.2221], ["N", 0.3333, 1.0, 0.2221], ["N", 0.1667, 0.1667, 0.2221], ["N", 0.3333, 0.5, 0.2221], ["N", 0.5, 0.8333, 0.2221], ["N", 0.5, 0.3333, 0.2221], ["N", 0.6667, 0.6667, 0.2221], ["N", 0.8333, 1.0, 0.2221], ["N", 0.6667, 0.1667, 0.2221], ["N", 0.8333, 0.5, 0.2221], ["N", 0.0, 0.8333, 0.2221], ["N", 1.0, 0.3333, 0.2221], ["H", 0.3333, 1.0, 0.2427], ["H", 0.1667, 0.1667, 0.2427], ["H", 0.3333, 0.5, 0.2427], ["H", 0.5, 0.8333, 0.2427], ["H", 0.6667, 0.6667, 0.2427], ["H", 0.6667, 0.1667, 0.2427], ["H", 0.8333, 0.5, 0.2427], ["H", 0.0, 0.8333, 0.2427], ["H", 1.0, 0.3333, 0.2427], ["O", 0.6942, 0.0501, 0.6557], ["O", 0.0047, 0.6042, 0.7977], ["Ba", 0.5432, 0.9901, 0.7466], ["Ba", 0.3607, 0.124, 0.6196], ["O", 0.8749, 0.0997, 0.7773], ["Ba", 0.8697, 0.2791, 0.813], ["O", 0.13, 0.3171, 0.963], ["O", 0.1301, 0.9194, 0.8047], ["O", 0.6238, 0.1781, 0.8367], ["O", 0.5559, 0.6777, 0.8525], ["O", 0.1414, 0.0564, 0.856], ["Hf", 0.2998, 0.8148, 0.6823], ["O", 0.3205, 0.7734, 0.7725], ["O", 0.815, 0.1505, 0.6005], ["Hf", 0.655, 0.9971, 0.618], ["O", 0.8152, 0.1048, 0.9619], ["O", 0.9965, 0.97, 0.603], ["O", 0.7932, 0.4227, 0.6527], ["O", 0.4998, 0.3427, 0.6507], ["O", 0.4449, 0.1173, 0.7792], ["Hf", 0.8331, 0.9054, 0.7642], ["Ba", 0.8892, 0.3171, 0.93], ["O", 0.415, 0.1825, 0.8885], ["Ba", 0.1772, 0.8771, 0.7546], ["Ba", 0.1207, 0.1629, 0.8065], ["O", 0.1274, 0.4342, 0.8286], ["O", 0.387, 0.5858, 0.8025], ["O", 0.8942, 0.7508, 0.7659], ["Ba", 0.0527, 0.5927, 0.8644], ["O", 0.1365, 0.4564, 0.7678], ["Ba", 0.329, 0.9408, 0.9222], ["O", 0.1771, 0.2478, 0.907], ["O", 0.8238, 0.6489, 0.6029], ["O", 0.5415, 0.9218, 0.8684], ["O", 0.0418, 0.7607, 0.6453], ["Ba", 0.7194, 0.8689, 0.6858], ["Ba", 0.9916, 0.2537, 0.7366], ["O", 0.4578, 0.8342, 0.7036], ["O", 0.2153, 0.19, 0.7578], ["Hf", 0.3294, 0.5388, 0.8413], ["Hf", 0.6764, 0.677, 0.9365], ["O", 0.7355, 0.6621, 0.6525], ["Ba", 0.4138, 0.5727, 0.7529], ["Ba", 0.5993, 0.2098, 0.6817], ["O", 0.5028, 0.9864, 0.9633], ["O", 0.9016, 0.973, 0.727], ["Ba", 0.9561, 0.3208, 0.6349], ["Hf", 0.5123, 0.7488, 0.8874], ["Ba", 0.2925, 0.5034, 0.9308], ["Hf", 0.6363, 0.9569, 0.9402], ["Hf", 0.947, 0.7583, 0.8069], ["Hf", 0.9786, 0.6736, 0.942], ["Ba", 0.8963, 0.6103, 0.685], ["Ba", 0.15, 0.0264, 0.69], ["Ba", 0.6508, 0.4879, 0.867], ["O", 0.0185, 0.5396, 0.9613], ["Hf", 0.4045, 0.2229, 0.7526], ["O", 0.0935, 0.7269, 0.91], ["Ba", 0.5849, 0.8481, 0.815], ["O", 0.5005, 0.0076, 0.6013], ["O", 0.9427, 0.949, 0.6614], ["O", 0.1729, 0.3419, 0.6064], ["O", 0.6657, 0.8361, 0.6042], ["O", 0.5237, 0.519, 0.9611], ["O", 0.1341, 0.842, 0.9621], ["O", 0.5416, 0.4234, 0.7495], ["O", 0.7169, 0.8519, 0.9123], ["O", 0.5325, 0.5756, 0.9074], ["O", 0.0169, 0.5268, 0.6026], ["Ba", 0.8782, 0.9071, 0.8641], ["O", 0.8364, 0.1106, 0.8519], ["O", 0.4522, 0.7935, 0.9238], ["O", 0.8508, 0.8769, 0.8078], ["O", 0.3184, 0.1572, 0.961], ["O", 0.2225, 0.6515, 0.6569], ["O", 0.6513, 0.8098, 0.9645], ["O", 0.8458, 0.7212, 0.965], ["O", 0.3927, 0.1095, 0.7216], ["O", 0.7209, 0.3384, 0.9637], ["Hf", 0.2695, 0.2189, 0.8761], ["O", 0.3478, 0.9868, 0.6634], ["Ba", 0.7872, 0.4722, 0.7578], ["Hf", 0.6695, 0.47, 0.6285], ["O", 0.3191, 0.6819, 0.6032], ["O", 0.286, 0.7161, 0.8315], ["O", 0.8804, 0.68, 0.844], ["O", 0.6331, 0.8162, 0.761], ["Ba", 0.5347, 0.3141, 0.9337], ["Ba", 0.3608, 0.995, 0.8308], ["Ba", 0.0717, 0.0872, 0.945], ["O", 0.6643, 0.101, 0.9126], ["O", 0.5228, 0.489, 0.6022], ["O", 0.3509, 0.3677, 0.8484], ["O", 0.3105, 0.5991, 0.8802], ["Ba", 0.3788, 0.5278, 0.6332], ["O", 0.7897, 0.3079, 0.7257], ["Hf", 0.9091, 0.8172, 0.6303], ["O", 0.1451, 0.7935, 0.7051], ["Hf", 0.1953, 0.6087, 0.7954], ["Hf", 0.6959, 0.1405, 0.8701], ["Hf", 0.1583, 0.6976, 0.6205], ["O", 0.1944, 0.8613, 0.5993], ["O", 0.6427, 0.3173, 0.6022], ["O", 0.7928, 0.6006, 0.9194], ["O", 0.8166, 0.3489, 0.8798]]}, "definitions": "The barrier for holes is the channel's valence edge less the insulator's, and that for electrons is the insulator's conduction edge less the channel's. By our own rule, the glass's valence edge passes over one filled level for every 20 anions, which in oxides usually puts it 0.2 to 0.7 eV under the highest, and with nitrogen can put it further. Its conduction edge passes over up to as many empty levels that are spread over fewer than ten atoms.", "run_times": ["r²SCAN and HSE06 on the channel's crystal (4 atoms): 11 s on 16 vCPUs (Intel Xeon).", "melt, quench and vibrations of the glass with PET-MAD, 6 runs (96 atoms): 1,616 to 1,726 s each on 4 vCPUs (AMD EPYC).", "r²SCAN relaxation of the glass in the DFT code, 6 runs (96 atoms): 256 to 1,363 s each on 16 vCPUs (AMD EPYC, Intel Xeon).", "levels of the glass in the DFT code, once with HSE06 and twice with dielectric-dependent PBE0, 6 runs (96 atoms): 517 to 951 s each on 16 vCPUs (AMD EPYC).", "melt and quench of the insulator on the channel with PET-MAD, 10 runs (273 atoms): 573 to 1,420 s each on 16 vCPUs (AMD EPYC, Intel Xeon).", "r²SCAN relaxation of the stack in the DFT code, 10 runs (363 atoms): 571 to 1,676 s each on 16 vCPUs (AMD EPYC, Intel Xeon)."]}